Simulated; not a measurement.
{"material": "amorphous Al₀.₆Sc₀.₄O₁.₂₉N₀.₁₄ on GaN", "family": "amorphous insulators on GaN and silicon carbide", "design": {"channel": "GaN", "host": "Al", "guest": "Sc", "share": 0.4, "nitrogen": 0.1}, "what": "one periodic stack of amorphous Al₀.₆Sc₀.₄O₁.₂₉N₀.₁₄ and GaN(0001), with two interfaces", "formula": "Al30Ga120Sc20H18N128O72", "method": "Quenched from the melt with the learned potential PET-MAD, and partly relaxed in r²SCAN with the channel's inner planes held. The barriers use this stack's line-up, HSE06 edges for the channel, and dielectric-dependent PBE0 edges for the vibrating glass. The channel is two mirrored halves, whose backs are capped with hydrogen and face each other across a gap.", "check_against_measurements": {"summary": "Barriers for holes were compared with 18 photoemission values from three groups, mostly of simple oxides on GaN. A change of insulator within one group's values was 0.63 eV off, against 1.03 eV for predicting no change, but among the metal oxides alone it was hardly better than predicting no change. Barriers for electrons failed the same check (1.6 eV off, no better than no change), and oxynitrides, the interface's own dipole and the other properties are unchecked.", "properties": {"barrier for holes": {"bar": "missed, with an error in a change of 0.63 eV, where 0.5 was allowed and predicting no change gives 1.03", "least_change_taken_as_resolved": "0.65 eV"}}, "failed": {"barrier for electrons": "an error in a change of 1.63 eV, against a bar of 0.50 and 1.60 for predicting no change"}}, "known_limit": "Against 12 measured cases on GaN and SiC, ten of this method's conduction edges were within about 0.8 eV, as often high as low. MgO's was about 3 eV too low, and that of an oxide of Al and Ti 1.5 eV too high. So a change in the barrier for electrons between insulators was no better than predicting none.", "caveats": ["By our own rule, a cell is partly crystallised if its cations' strongest Bragg peak is over half a perfect crystal's. Glassy ones have 0.15 to 0.4 of it, and some lie between.", "The hybrid's gaps of these glasses can miss those of real films by about 2 eV either way. Silica's is 9.9 eV against a measured 8.9 (Afanas'ev and Stesmans, 2000), and MgO's barriers on GaN are 2.3 eV for holes and 0.1 for electrons, against a measured 1.2 and 2.8 (Supardan and colleagues, 2019)."], "against_photoemission": "This very pair wasn't compared. In the check's Al₂O₃ on GaN, the insulator's conduction edge over the channel's valence edge is 0.13 eV above the median of 3 series of measurements (whose values span 0.8 eV), and the barrier for holes is within 0.1 eV of the median of 2 series of measurements (whose values span 0.8 eV). In the check's Al₀.₆₄Ti₀.₃₆O₁.₆₈ on GaN, the insulator's conduction edge over the channel's valence edge is 1.55 eV above one group's measured value, and the barrier for holes is 0.66 eV above one group's measured value. Nitrogen moves the valence edge, and this design may miss by another amount.", "quench_ps": 13.8, "partly_crystallised": false, "strongest_bragg_peak_of_the_cations": 0.271, "barriers_ev": {"electrons": 2.306, "holes": 0.467}, "r2scan_gap_at_one_k_point_ev": 1.091, "largest_force_left_ev_angstrom": 0.014, "structure_from_learned_potential": {"lattice_angstrom": [[9.567, 5.524, 0.0], [-9.567, 5.524, 0.0], [0.0, 0.0, 45.784]], "sites_fractional": [["Ga", 0.0016, 0.5052, 0.6141], ["Ga", 0.1764, 0.8449, 0.6118], ["Ga", 0.0029, 0.0079, 0.6125], ["Ga", 0.1683, 0.338, 0.6144], ["Ga", 0.3406, 0.6744, 0.6131], ["Ga", 0.3352, 0.1712, 0.6109], ["Ga", 0.5024, 0.5019, 0.6156], ["Ga", 0.6647, 0.8385, 0.6137], ["Ga", 0.5058, 0.0141, 0.6118], ["Ga", 0.6711, 0.3452, 0.6116], ["Ga", 0.8411, 0.6719, 0.6126], ["Ga", 0.839, 0.1747, 0.6119], ["N", 0.1716, 0.6726, 0.6003], ["N", 0.3392, 0.0076, 0.5969], ["N", 0.1671, 0.1726, 0.598], ["N", 0.3381, 0.5052, 0.5998], ["N", 0.5028, 0.8431, 0.5991], ["N", 0.5027, 0.3403, 0.5987], ["N", 0.6692, 0.6709, 0.6015], ["N", 0.8331, 0.0031, 0.5992], ["N", 0.6747, 0.1784, 0.5984], ["N", 0.8388, 0.5075, 0.5979], ["N", 0.0049, 0.8412, 0.5986], ["N", 0.0046, 0.3405, 0.599], ["Ga", 0.1672, 0.6671, 0.5567], ["Ga", 0.334, 0.0008, 0.5552], ["Ga", 0.1663, 0.1675, 0.5559], ["Ga", 0.3339, 0.5, 0.5569], ["Ga", 0.5002, 0.8345, 0.5562], ["Ga", 0.5004, 0.3347, 0.556], ["Ga", 0.6666, 0.6667, 0.5571], ["Ga", 0.8333, 0.0002, 0.5562], ["Ga", 0.6679, 0.1683, 0.5558], ["Ga", 0.8345, 0.5009, 0.5558], ["Ga", 0.0007, 0.8345, 0.5561], ["Ga", 0.0011, 0.3345, 0.5564], ["N", 0.0, 0.5, 0.5421], ["N", 0.1667, 0.8333, 0.5421], ["N", 0.0, 0.0, 0.5421], ["N", 0.1667, 0.3333, 0.5421], ["N", 0.3333, 0.6667, 0.5421], ["N", 0.3333, 0.1667, 0.5421], ["N", 0.5, 0.5, 0.5421], ["N", 0.6667, 0.8333, 0.5421], ["N", 0.5, 0.0, 0.5421], ["N", 0.6667, 0.3333, 0.5421], ["N", 0.8333, 0.6667, 0.5421], ["N", 0.8333, 0.1667, 0.5421], ["Ga", 0.0, 0.5, 0.4994], ["Ga", 0.1667, 0.8333, 0.4994], ["Ga", 0.0, 0.0, 0.4994], ["Ga", 0.1667, 0.3333, 0.4994], ["Ga", 0.3333, 0.6667, 0.4994], ["Ga", 0.3333, 0.1667, 0.4994], ["Ga", 0.5, 0.5, 0.4994], ["Ga", 0.6667, 0.8333, 0.4994], ["Ga", 0.5, 0.0, 0.4994], ["Ga", 0.6667, 0.3333, 0.4994], ["Ga", 0.8333, 0.6667, 0.4994], ["Ga", 0.8333, 0.1667, 0.4994], ["N", 0.1667, 0.6667, 0.4854], ["N", 0.3333, 1.0, 0.4854], ["N", 0.1667, 0.1667, 0.4854], ["N", 0.3333, 0.5, 0.4854], ["N", 0.5, 0.8333, 0.4854], ["N", 0.5, 0.3333, 0.4854], ["N", 0.6667, 0.6667, 0.4854], ["N", 0.8333, 1.0, 0.4854], ["N", 0.6667, 0.1667, 0.4854], ["N", 0.8333, 0.5, 0.4854], ["N", 0.0, 0.8333, 0.4854], ["N", 1.0, 0.3333, 0.4854], ["Ga", 0.1667, 0.6667, 0.4426], ["Ga", 0.3333, 1.0, 0.4426], ["Ga", 0.1667, 0.1667, 0.4426], ["Ga", 0.3333, 0.5, 0.4426], ["Ga", 0.5, 0.8333, 0.4426], ["Ga", 0.5, 0.3333, 0.4426], ["Ga", 0.6667, 0.6667, 0.4426], ["Ga", 0.8333, 1.0, 0.4426], ["Ga", 0.6667, 0.1667, 0.4426], ["Ga", 0.8333, 0.5, 0.4426], ["Ga", 0.0, 0.8333, 0.4426], ["Ga", 1.0, 0.3333, 0.4426], ["N", 0.0, 0.5, 0.4287], ["N", 0.1667, 0.8333, 0.4287], ["N", 0.0, 0.0, 0.4287], ["N", 0.1667, 0.3333, 0.4287], ["N", 0.3333, 0.6667, 0.4287], ["N", 0.3333, 0.1667, 0.4287], ["N", 0.5, 0.5, 0.4287], ["N", 0.6667, 0.8333, 0.4287], ["N", 0.5, 0.0, 0.4287], ["N", 0.6667, 0.3333, 0.4287], ["N", 0.8333, 0.6667, 0.4287], ["N", 0.8333, 0.1667, 0.4287], ["Ga", 0.0, 0.5, 0.3859], ["Ga", 0.1667, 0.8333, 0.3859], ["Ga", 0.0, 0.0, 0.3859], ["Ga", 0.1667, 0.3333, 0.3859], ["Ga", 0.3333, 0.6667, 0.3859], ["Ga", 0.3333, 0.1667, 0.3859], ["Ga", 0.5, 0.5, 0.3859], ["Ga", 0.6667, 0.8333, 0.3859], ["Ga", 0.5, 0.0, 0.3859], ["Ga", 0.6667, 0.3333, 0.3859], ["Ga", 0.8333, 0.6667, 0.3859], ["Ga", 0.8333, 0.1667, 0.3859], ["N", 0.1667, 0.6667, 0.3719], ["N", 0.3333, 1.0, 0.3719], ["N", 0.1667, 0.1667, 0.3719], ["N", 0.3333, 0.5, 0.3719], ["N", 0.5, 0.8333, 0.3719], ["N", 0.5, 0.3333, 0.3719], ["N", 0.6667, 0.6667, 0.3719], ["N", 0.8333, 1.0, 0.3719], ["N", 0.6667, 0.1667, 0.3719], ["N", 0.8333, 0.5, 0.3719], ["N", 0.0, 0.8333, 0.3719], ["N", 1.0, 0.3333, 0.3719], ["H", 0.3333, 1.0, 0.3497], ["H", 0.1667, 0.1667, 0.3497], ["H", 0.3333, 0.5, 0.3497], ["H", 0.5, 0.8333, 0.3497], ["H", 0.6667, 0.6667, 0.3497], ["H", 0.6667, 0.1667, 0.3497], ["H", 0.8333, 0.5, 0.3497], ["H", 0.0, 0.8333, 0.3497], ["H", 1.0, 0.3333, 0.3497], ["Ga", 0.0048, 0.4928, 0.9959], ["Ga", 0.1616, 0.8271, 0.9999], ["Ga", 0.996, 0.9892, 0.9981], ["Ga", 0.1687, 0.3256, 0.0006], ["Ga", 0.333, 0.6611, 0.9996], ["Ga", 0.3316, 0.1624, 0.0014], ["Ga", 0.5026, 0.5024, 0.0032], ["Ga", 0.6656, 0.833, 0.0022], ["Ga", 0.4934, 0.9958, 0.0032], ["Ga", 0.6699, 0.3327, 0.0004], ["Ga", 0.8302, 0.6605, 0.0038], ["Ga", 0.8302, 0.1636, 0.0005], ["N", 0.1662, 0.6616, 0.0123], ["N", 0.3271, 0.9945, 0.015], ["N", 0.1619, 0.1569, 0.0137], ["N", 0.332, 0.496, 0.0149], ["N", 0.4954, 0.8286, 0.0148], ["N", 0.5008, 0.3314, 0.0136], ["N", 0.6676, 0.6695, 0.0166], ["N", 0.8339, 0.9989, 0.0133], ["N", 0.6633, 0.1637, 0.0146], ["N", 0.8393, 0.4947, 0.0142], ["N", 0.9987, 0.8285, 0.0148], ["N", 0.0006, 0.3261, 0.0135], ["Ga", 0.1659, 0.6653, 0.0558], ["Ga", 0.3319, 0.9989, 0.0574], ["Ga", 0.1653, 0.1652, 0.0566], ["Ga", 0.3327, 0.4997, 0.0572], ["Ga", 0.4989, 0.8319, 0.0573], ["Ga", 0.5006, 0.3329, 0.0569], ["Ga", 0.6672, 0.6676, 0.0583], ["Ga", 0.8343, 0.0003, 0.0566], ["Ga", 0.6668, 0.1669, 0.0572], ["Ga", 0.8351, 0.4988, 0.0566], ["Ga", 0.0006, 0.8337, 0.057], ["Ga", 0.0001, 0.3331, 0.0562], ["N", 0.0, 0.5, 0.0707], ["N", 0.1667, 0.8333, 0.0707], ["N", 0.0, 0.0, 0.0707], ["N", 0.1667, 0.3333, 0.0707], ["N", 0.3333, 0.6667, 0.0707], ["N", 0.3333, 0.1667, 0.0707], ["N", 0.5, 0.5, 0.0707], ["N", 0.6667, 0.8333, 0.0707], ["N", 0.5, 0.0, 0.0707], ["N", 0.6667, 0.3333, 0.0707], ["N", 0.8333, 0.6667, 0.0707], ["N", 0.8333, 0.1667, 0.0707], ["Ga", 0.0, 0.5, 0.1135], ["Ga", 0.1667, 0.8333, 0.1135], ["Ga", 0.0, 0.0, 0.1135], ["Ga", 0.1667, 0.3333, 0.1135], ["Ga", 0.3333, 0.6667, 0.1135], ["Ga", 0.3333, 0.1667, 0.1135], ["Ga", 0.5, 0.5, 0.1135], ["Ga", 0.6667, 0.8333, 0.1135], ["Ga", 0.5, 0.0, 0.1135], ["Ga", 0.6667, 0.3333, 0.1135], ["Ga", 0.8333, 0.6667, 0.1135], ["Ga", 0.8333, 0.1667, 0.1135], ["N", 0.1667, 0.6667, 0.1274], ["N", 0.3333, 1.0, 0.1274], ["N", 0.1667, 0.1667, 0.1274], ["N", 0.3333, 0.5, 0.1274], ["N", 0.5, 0.8333, 0.1274], ["N", 0.5, 0.3333, 0.1274], ["N", 0.6667, 0.6667, 0.1274], ["N", 0.8333, 1.0, 0.1274], ["N", 0.6667, 0.1667, 0.1274], ["N", 0.8333, 0.5, 0.1274], ["N", 0.0, 0.8333, 0.1274], ["N", 1.0, 0.3333, 0.1274], ["Ga", 0.1667, 0.6667, 0.1702], ["Ga", 0.3333, 1.0, 0.1702], ["Ga", 0.1667, 0.1667, 0.1702], ["Ga", 0.3333, 0.5, 0.1702], ["Ga", 0.5, 0.8333, 0.1702], ["Ga", 0.5, 0.3333, 0.1702], ["Ga", 0.6667, 0.6667, 0.1702], ["Ga", 0.8333, 1.0, 0.1702], ["Ga", 0.6667, 0.1667, 0.1702], ["Ga", 0.8333, 0.5, 0.1702], ["Ga", 0.0, 0.8333, 0.1702], ["Ga", 1.0, 0.3333, 0.1702], ["N", 0.0, 0.5, 0.1842], ["N", 0.1667, 0.8333, 0.1842], ["N", 0.0, 0.0, 0.1842], ["N", 0.1667, 0.3333, 0.1842], ["N", 0.3333, 0.6667, 0.1842], ["N", 0.3333, 0.1667, 0.1842], ["N", 0.5, 0.5, 0.1842], ["N", 0.6667, 0.8333, 0.1842], ["N", 0.5, 0.0, 0.1842], ["N", 0.6667, 0.3333, 0.1842], ["N", 0.8333, 0.6667, 0.1842], ["N", 0.8333, 0.1667, 0.1842], ["Ga", 0.0, 0.5, 0.2269], ["Ga", 0.1667, 0.8333, 0.2269], ["Ga", 0.0, 0.0, 0.2269], ["Ga", 0.1667, 0.3333, 0.2269], ["Ga", 0.3333, 0.6667, 0.2269], ["Ga", 0.3333, 0.1667, 0.2269], ["Ga", 0.5, 0.5, 0.2269], ["Ga", 0.6667, 0.8333, 0.2269], ["Ga", 0.5, 0.0, 0.2269], ["Ga", 0.6667, 0.3333, 0.2269], ["Ga", 0.8333, 0.6667, 0.2269], ["Ga", 0.8333, 0.1667, 0.2269], ["N", 0.1667, 0.6667, 0.2409], ["N", 0.3333, 1.0, 0.2409], ["N", 0.1667, 0.1667, 0.2409], ["N", 0.3333, 0.5, 0.2409], ["N", 0.5, 0.8333, 0.2409], ["N", 0.5, 0.3333, 0.2409], ["N", 0.6667, 0.6667, 0.2409], ["N", 0.8333, 1.0, 0.2409], ["N", 0.6667, 0.1667, 0.2409], ["N", 0.8333, 0.5, 0.2409], ["N", 0.0, 0.8333, 0.2409], ["N", 1.0, 0.3333, 0.2409], ["H", 0.3333, 1.0, 0.2632], ["H", 0.1667, 0.1667, 0.2632], ["H", 0.3333, 0.5, 0.2632], ["H", 0.5, 0.8333, 0.2632], ["H", 0.6667, 0.6667, 0.2632], ["H", 0.6667, 0.1667, 0.2632], ["H", 0.8333, 0.5, 0.2632], ["H", 0.0, 0.8333, 0.2632], ["H", 1.0, 0.3333, 0.2632], ["O", 0.4841, 0.4925, 0.8638], ["Sc", 0.357, 0.0372, 0.6787], ["Al", 0.1173, 0.3363, 0.7527], ["O", 0.3843, 0.6723, 0.653], ["Al", 0.8326, 0.0106, 0.6664], ["Al", 0.3231, 0.9899, 0.946], ["O", 0.228, 0.143, 0.7005], ["N", 0.0972, 0.1947, 0.7766], ["O", 0.8074, 0.1896, 0.782], ["Al", 0.6284, 0.9969, 0.9465], ["Sc", 0.5351, 0.2176, 0.7405], ["O", 0.5924, 0.0638, 0.7404], ["O", 0.9734, 0.9504, 0.9586], ["O", 0.8209, 0.2914, 0.7064], ["O", 0.7866, 0.9146, 0.811], ["O", 0.1933, 0.7095, 0.8135], ["O", 0.1188, 0.8909, 0.8547], ["Sc", 0.5992, 0.4331, 0.6867], ["O", 0.3446, 0.6297, 0.9582], ["Al", 0.5212, 0.6771, 0.9466], ["Al", 0.836, 0.327, 0.9437], ["O", 0.3277, 0.1452, 0.9607], ["Al", 0.1898, 0.4706, 0.9428], ["Al", 0.7096, 0.8381, 0.7261], ["O", 0.7199, 0.4751, 0.8647], ["O", 0.8894, 0.6908, 0.6521], ["N", 0.1789, 0.3402, 0.6559], ["Sc", 0.0903, 0.6207, 0.7738], ["Sc", 0.4901, 0.0118, 0.883], ["O", 0.9437, 0.4852, 0.8066], ["Sc", 0.2276, 0.155, 0.8024], ["O", 0.0382, 0.9446, 0.8], ["O", 0.5618, 0.6545, 0.9109], ["N", 0.1754, 0.1622, 0.9071], ["Al", 0.8442, 0.4788, 0.8886], ["O", 0.789, 0.5641, 0.9153], ["Al", 0.6784, 0.7204, 0.8094], ["O", 0.4688, 0.3802, 0.9228], ["O", 0.4753, 0.9908, 0.9622], ["O", 0.5466, 0.5471, 0.9643], ["Al", 0.234, 0.0947, 0.7357], ["O", 0.5641, 0.4449, 0.7339], ["Sc", 0.455, 0.4471, 0.7709], ["Sc", 0.1094, 0.2784, 0.8718], ["Al", 0.7324, 0.0127, 0.7902], ["O", 0.9559, 0.3158, 0.8566], ["O", 0.0199, 0.4326, 0.756], ["Al", 0.4261, 0.4865, 0.8996], ["O", 0.792, 0.7395, 0.7321], ["O", 0.6833, 0.3747, 0.6519], ["N", 0.5298, 0.7374, 0.7151], ["O", 0.6748, 0.5956, 0.7827], ["O", 0.7955, 0.9627, 0.7577], ["O", 0.3598, 0.2205, 0.7615], ["O", 0.66, 0.1192, 0.8568], ["Sc", 0.5191, 0.0818, 0.8223], ["Al", 0.9504, 0.6028, 0.6795], ["O", 0.8118, 0.6444, 0.9644], ["Al", 0.3864, 0.5004, 0.8325], ["O", 0.7963, 0.523, 0.7047], ["O", 0.0306, 0.7864, 0.6965], ["O", 0.7821, 0.1533, 0.9596], ["O", 0.0595, 0.9596, 0.7439], ["Al", 0.9704, 0.7898, 0.7305], ["Al", 0.6559, 0.4891, 0.9438], ["O", 0.536, 0.2303, 0.6971], ["O", 0.5589, 0.954, 0.7983], ["O", 0.517, 0.0635, 0.6506], ["Al", 0.8929, 0.4518, 0.7286], ["Sc", 0.9721, 0.0321, 0.9186], ["N", 0.9981, 0.0111, 0.656], ["Sc", 0.6872, 0.217, 0.6709], ["O", 0.013, 0.5784, 0.8771], ["Al", 0.7981, 0.3418, 0.7906], ["O", 0.6134, 0.9894, 0.9101], ["Al", 0.7395, 0.5633, 0.7484], ["O", 0.7921, 0.9912, 0.7036], ["Al", 0.4215, 0.9099, 0.732], ["Al", 0.1763, 0.1767, 0.667], ["O", 0.9439, 0.6477, 0.753], ["Al", 0.3532, 0.6243, 0.731], ["Sc", 0.3975, 0.7629, 0.7977], ["O", 0.6641, 0.8699, 0.6547], ["O", 0.331, 0.9988, 0.9086], ["Sc", 0.8182, 0.1463, 0.7332], ["O", 0.264, 0.5161, 0.7005], ["O", 0.8036, 0.3149, 0.9056], ["O", 0.3394, 0.0166, 0.7293], ["O", 0.4455, 0.1744, 0.8605], ["N", 0.0178, 0.4516, 0.9556], ["O", 0.0284, 0.2543, 0.7197], ["O", 0.8356, 0.1651, 0.6536], ["Al", 0.8113, 0.1974, 0.8776], ["O", 0.8985, 0.8373, 0.9024], ["O", 0.187, 0.8848, 0.6514], ["Sc", 0.9616, 0.9233, 0.8379], ["O", 0.1635, 0.844, 0.959], ["O", 0.6318, 0.8459, 0.9615], ["O", 0.3874, 0.8968, 0.8487], ["O", 0.3947, 0.359, 0.8138], ["O", 0.4228, 0.8932, 0.6931], ["O", 0.7498, 0.3898, 0.7562], ["Sc", 0.7223, 0.6552, 0.8813], ["Al", 0.5052, 0.803, 0.6788], ["N", 0.3187, 0.7444, 0.7548], ["O", 0.3189, 0.1691, 0.6504], ["Sc", 0.5555, 0.3578, 0.8412], ["O", 0.2124, 0.3325, 0.9606], ["N", 0.4871, 0.6483, 0.8089], ["O", 0.7744, 0.7291, 0.8423], ["O", 0.1308, 0.1373, 0.8464], ["O", 0.4919, 0.495, 0.6582], ["O", 0.3008, 0.4739, 0.7553], ["O", 0.3192, 0.0238, 0.8086], ["Sc", 0.0642, 0.5143, 0.8421], ["Al", 0.338, 0.5027, 0.6676], ["O", 0.9903, 0.4996, 0.654], ["Sc", 0.0531, 0.3926, 0.6865], ["Al", 0.2321, 0.8708, 0.8307], ["Al", 0.9763, 0.0104, 0.7713], ["O", 0.6346, 0.2858, 0.8096], ["O", 0.2236, 0.4602, 0.846], ["Sc", 0.2451, 0.0744, 0.8765], ["Sc", 0.9583, 0.7656, 0.9373], ["Al", 0.295, 0.2564, 0.9368], ["O", 0.2559, 0.4525, 0.9085], ["Al", 0.0243, 0.8609, 0.6632], ["O", 0.6957, 0.3577, 0.9593], ["O", 0.0386, 0.552, 0.706], ["O", 0.9122, 0.1324, 0.8934]]}, "structure_after_r2scan": {"lattice_angstrom": [[9.567, 5.524, 0.0], [-9.567, 5.524, 0.0], [0.0, 0.0, 45.784]], "sites_fractional": [["Ga", 0.9995, 0.5023, 0.6138], ["Ga", 0.1746, 0.8429, 0.6117], ["Ga", 0.0009, 0.0051, 0.6124], ["Ga", 0.1668, 0.335, 0.6142], ["Ga", 0.3389, 0.6718, 0.613], ["Ga", 0.334, 0.1693, 0.6112], ["Ga", 0.5006, 0.4999, 0.6155], ["Ga", 0.6628, 0.8365, 0.6137], ["Ga", 0.5039, 0.0117, 0.612], ["Ga", 0.6693, 0.3429, 0.6117], ["Ga", 0.8397, 0.6696, 0.6123], ["Ga", 0.8372, 0.1722, 0.6121], ["N", 0.1702, 0.6707, 0.6002], ["N", 0.338, 0.0061, 0.597], ["N", 0.1657, 0.1698, 0.5979], ["N", 0.3368, 0.5032, 0.5995], ["N", 0.5011, 0.8409, 0.599], ["N", 0.5012, 0.3386, 0.5986], ["N", 0.6678, 0.6694, 0.6013], ["N", 0.8315, 0.0012, 0.599], ["N", 0.6733, 0.1763, 0.5984], ["N", 0.8371, 0.5051, 0.5977], ["N", 0.0035, 0.8392, 0.5983], ["N", 0.0029, 0.3378, 0.5989], ["Ga", 0.1671, 0.6669, 0.5569], ["Ga", 0.334, 0.0008, 0.5554], ["Ga", 0.1662, 0.1672, 0.556], ["Ga", 0.3338, 0.4997, 0.5569], ["Ga", 0.5, 0.8344, 0.5563], ["Ga", 0.5001, 0.3345, 0.5562], ["Ga", 0.6663, 0.6665, 0.5573], ["Ga", 0.8331, 0.0, 0.5563], ["Ga", 0.6678, 0.1681, 0.5561], ["Ga", 0.8342, 0.5006, 0.5558], ["Ga", 0.0006, 0.8344, 0.5561], ["Ga", 0.0009, 0.3341, 0.5565], ["N", 0.0, 0.5, 0.5421], ["N", 0.1667, 0.8333, 0.5421], ["N", 0.0, 0.0, 0.5421], ["N", 0.1667, 0.3333, 0.5421], ["N", 0.3333, 0.6667, 0.5421], ["N", 0.3333, 0.1667, 0.5421], ["N", 0.5, 0.5, 0.5421], ["N", 0.6667, 0.8333, 0.5421], ["N", 0.5, 0.0, 0.5421], ["N", 0.6667, 0.3333, 0.5421], ["N", 0.8333, 0.6667, 0.5421], ["N", 0.8333, 0.1667, 0.5421], ["Ga", 0.0, 0.5, 0.4994], ["Ga", 0.1667, 0.8333, 0.4994], ["Ga", 0.0, 0.0, 0.4994], ["Ga", 0.1667, 0.3333, 0.4994], ["Ga", 0.3333, 0.6667, 0.4994], ["Ga", 0.3333, 0.1667, 0.4994], ["Ga", 0.5, 0.5, 0.4994], ["Ga", 0.6667, 0.8333, 0.4994], ["Ga", 0.5, 0.0, 0.4994], ["Ga", 0.6667, 0.3333, 0.4994], ["Ga", 0.8333, 0.6667, 0.4994], ["Ga", 0.8333, 0.1667, 0.4994], ["N", 0.1667, 0.6667, 0.4854], ["N", 0.3333, 1.0, 0.4854], ["N", 0.1667, 0.1667, 0.4854], ["N", 0.3333, 0.5, 0.4854], ["N", 0.5, 0.8333, 0.4854], ["N", 0.5, 0.3333, 0.4854], ["N", 0.6667, 0.6667, 0.4854], ["N", 0.8333, 1.0, 0.4854], ["N", 0.6667, 0.1667, 0.4854], ["N", 0.8333, 0.5, 0.4854], ["N", 0.0, 0.8333, 0.4854], ["N", 1.0, 0.3333, 0.4854], ["Ga", 0.1667, 0.6667, 0.4426], ["Ga", 0.3333, 1.0, 0.4426], ["Ga", 0.1667, 0.1667, 0.4426], ["Ga", 0.3333, 0.5, 0.4426], ["Ga", 0.5, 0.8333, 0.4426], ["Ga", 0.5, 0.3333, 0.4426], ["Ga", 0.6667, 0.6667, 0.4426], ["Ga", 0.8333, 1.0, 0.4426], ["Ga", 0.6667, 0.1667, 0.4426], ["Ga", 0.8333, 0.5, 0.4426], ["Ga", 0.0, 0.8333, 0.4426], ["Ga", 1.0, 0.3333, 0.4426], ["N", 0.0, 0.5, 0.4287], ["N", 0.1667, 0.8333, 0.4287], ["N", 0.0, 0.0, 0.4287], ["N", 0.1667, 0.3333, 0.4287], ["N", 0.3333, 0.6667, 0.4287], ["N", 0.3333, 0.1667, 0.4287], ["N", 0.5, 0.5, 0.4287], ["N", 0.6667, 0.8333, 0.4287], ["N", 0.5, 0.0, 0.4287], ["N", 0.6667, 0.3333, 0.4287], ["N", 0.8333, 0.6667, 0.4287], ["N", 0.8333, 0.1667, 0.4287], ["Ga", 0.0, 0.5, 0.3859], ["Ga", 0.1667, 0.8333, 0.3859], ["Ga", 0.0, 0.0, 0.3859], ["Ga", 0.1667, 0.3333, 0.3859], ["Ga", 0.3333, 0.6667, 0.3859], ["Ga", 0.3333, 0.1667, 0.3859], ["Ga", 0.5, 0.5, 0.3859], ["Ga", 0.6667, 0.8333, 0.3859], ["Ga", 0.5, 0.0, 0.3859], ["Ga", 0.6667, 0.3333, 0.3859], ["Ga", 0.8333, 0.6667, 0.3859], ["Ga", 0.8333, 0.1667, 0.3859], ["N", 0.1667, 0.6667, 0.3719], ["N", 0.3333, 1.0, 0.3719], ["N", 0.1667, 0.1667, 0.3719], ["N", 0.3333, 0.5, 0.3719], ["N", 0.5, 0.8333, 0.3719], ["N", 0.5, 0.3333, 0.3719], ["N", 0.6667, 0.6667, 0.3719], ["N", 0.8333, 1.0, 0.3719], ["N", 0.6667, 0.1667, 0.3719], ["N", 0.8333, 0.5, 0.3719], ["N", 0.0, 0.8333, 0.3719], ["N", 1.0, 0.3333, 0.3719], ["H", 0.3333, 1.0, 0.3497], ["H", 0.1667, 0.1667, 0.3497], ["H", 0.3333, 0.5, 0.3497], ["H", 0.5, 0.8333, 0.3497], ["H", 0.6667, 0.6667, 0.3497], ["H", 0.6667, 0.1667, 0.3497], ["H", 0.8333, 0.5, 0.3497], ["H", 0.0, 0.8333, 0.3497], ["H", 1.0, 0.3333, 0.3497], ["Ga", 0.0026, 0.4914, 0.9953], ["Ga", 0.1604, 0.826, 0.9994], ["Ga", 0.9947, 0.9877, 0.9976], ["Ga", 0.1672, 0.3242, 0.0002], ["Ga", 0.331, 0.6599, 0.9992], ["Ga", 0.3299, 0.1612, 0.0008], ["Ga", 0.5015, 0.502, 0.0028], ["Ga", 0.6645, 0.8326, 0.0011], ["Ga", 0.4921, 0.9951, 0.0024], ["Ga", 0.6682, 0.3317, 0.0001], ["Ga", 0.8293, 0.6598, 0.0031], ["Ga", 0.8294, 0.1629, 0.9999], ["N", 0.1649, 0.6605, 0.0121], ["N", 0.3264, 0.994, 0.0147], ["N", 0.161, 0.156, 0.0135], ["N", 0.3308, 0.495, 0.0147], ["N", 0.4946, 0.828, 0.0143], ["N", 0.4993, 0.3308, 0.0133], ["N", 0.6669, 0.6697, 0.0161], ["N", 0.8326, 0.9979, 0.0129], ["N", 0.6623, 0.1627, 0.0143], ["N", 0.8375, 0.4937, 0.0141], ["N", 0.9978, 0.8274, 0.0146], ["N", 0.9995, 0.3253, 0.0134], ["Ga", 0.1657, 0.6652, 0.0556], ["Ga", 0.3318, 0.9989, 0.0571], ["Ga", 0.1651, 0.165, 0.0564], ["Ga", 0.3325, 0.4996, 0.057], ["Ga", 0.4988, 0.8319, 0.057], ["Ga", 0.5003, 0.3328, 0.0567], ["Ga", 0.6672, 0.6678, 0.0579], ["Ga", 0.834, 0.0002, 0.0562], ["Ga", 0.6666, 0.1668, 0.0569], ["Ga", 0.8351, 0.4988, 0.0564], ["Ga", 0.0004, 0.8334, 0.0568], ["Ga", 0.0, 0.3329, 0.056], ["N", 0.0, 0.5, 0.0707], ["N", 0.1667, 0.8333, 0.0707], ["N", 0.0, 0.0, 0.0707], ["N", 0.1667, 0.3333, 0.0707], ["N", 0.3333, 0.6667, 0.0707], ["N", 0.3333, 0.1667, 0.0707], ["N", 0.5, 0.5, 0.0707], ["N", 0.6667, 0.8333, 0.0707], ["N", 0.5, 0.0, 0.0707], ["N", 0.6667, 0.3333, 0.0707], ["N", 0.8333, 0.6667, 0.0707], ["N", 0.8333, 0.1667, 0.0707], ["Ga", 0.0, 0.5, 0.1135], ["Ga", 0.1667, 0.8333, 0.1135], ["Ga", 0.0, 0.0, 0.1135], ["Ga", 0.1667, 0.3333, 0.1135], ["Ga", 0.3333, 0.6667, 0.1135], ["Ga", 0.3333, 0.1667, 0.1135], ["Ga", 0.5, 0.5, 0.1135], ["Ga", 0.6667, 0.8333, 0.1135], ["Ga", 0.5, 0.0, 0.1135], ["Ga", 0.6667, 0.3333, 0.1135], ["Ga", 0.8333, 0.6667, 0.1135], ["Ga", 0.8333, 0.1667, 0.1135], ["N", 0.1667, 0.6667, 0.1274], ["N", 0.3333, 1.0, 0.1274], ["N", 0.1667, 0.1667, 0.1274], ["N", 0.3333, 0.5, 0.1274], ["N", 0.5, 0.8333, 0.1274], ["N", 0.5, 0.3333, 0.1274], ["N", 0.6667, 0.6667, 0.1274], ["N", 0.8333, 1.0, 0.1274], ["N", 0.6667, 0.1667, 0.1274], ["N", 0.8333, 0.5, 0.1274], ["N", 0.0, 0.8333, 0.1274], ["N", 1.0, 0.3333, 0.1274], ["Ga", 0.1667, 0.6667, 0.1702], ["Ga", 0.3333, 1.0, 0.1702], ["Ga", 0.1667, 0.1667, 0.1702], ["Ga", 0.3333, 0.5, 0.1702], ["Ga", 0.5, 0.8333, 0.1702], ["Ga", 0.5, 0.3333, 0.1702], ["Ga", 0.6667, 0.6667, 0.1702], ["Ga", 0.8333, 1.0, 0.1702], ["Ga", 0.6667, 0.1667, 0.1702], ["Ga", 0.8333, 0.5, 0.1702], ["Ga", 0.0, 0.8333, 0.1702], ["Ga", 1.0, 0.3333, 0.1702], ["N", 0.0, 0.5, 0.1842], ["N", 0.1667, 0.8333, 0.1842], ["N", 0.0, 0.0, 0.1842], ["N", 0.1667, 0.3333, 0.1842], ["N", 0.3333, 0.6667, 0.1842], ["N", 0.3333, 0.1667, 0.1842], ["N", 0.5, 0.5, 0.1842], ["N", 0.6667, 0.8333, 0.1842], ["N", 0.5, 0.0, 0.1842], ["N", 0.6667, 0.3333, 0.1842], ["N", 0.8333, 0.6667, 0.1842], ["N", 0.8333, 0.1667, 0.1842], ["Ga", 0.0, 0.5, 0.2269], ["Ga", 0.1667, 0.8333, 0.2269], ["Ga", 0.0, 0.0, 0.2269], ["Ga", 0.1667, 0.3333, 0.2269], ["Ga", 0.3333, 0.6667, 0.2269], ["Ga", 0.3333, 0.1667, 0.2269], ["Ga", 0.5, 0.5, 0.2269], ["Ga", 0.6667, 0.8333, 0.2269], ["Ga", 0.5, 0.0, 0.2269], ["Ga", 0.6667, 0.3333, 0.2269], ["Ga", 0.8333, 0.6667, 0.2269], ["Ga", 0.8333, 0.1667, 0.2269], ["N", 0.1667, 0.6667, 0.2409], ["N", 0.3333, 1.0, 0.2409], ["N", 0.1667, 0.1667, 0.2409], ["N", 0.3333, 0.5, 0.2409], ["N", 0.5, 0.8333, 0.2409], ["N", 0.5, 0.3333, 0.2409], ["N", 0.6667, 0.6667, 0.2409], ["N", 0.8333, 1.0, 0.2409], ["N", 0.6667, 0.1667, 0.2409], ["N", 0.8333, 0.5, 0.2409], ["N", 0.0, 0.8333, 0.2409], ["N", 1.0, 0.3333, 0.2409], ["H", 0.3333, 1.0, 0.2632], ["H", 0.1667, 0.1667, 0.2632], ["H", 0.3333, 0.5, 0.2632], ["H", 0.5, 0.8333, 0.2632], ["H", 0.6667, 0.6667, 0.2632], ["H", 0.6667, 0.1667, 0.2632], ["H", 0.8333, 0.5, 0.2632], ["H", 0.0, 0.8333, 0.2632], ["H", 1.0, 0.3333, 0.2632], ["O", 0.4734, 0.4829, 0.8638], ["Sc", 0.3518, 0.0309, 0.6791], ["Al", 0.1131, 0.3265, 0.7522], ["O", 0.381, 0.6665, 0.6527], ["Al", 0.8284, 0.0053, 0.6669], ["Al", 0.3179, 0.9861, 0.9455], ["O", 0.2213, 0.1293, 0.7002], ["N", 0.093, 0.1836, 0.7756], ["O", 0.7991, 0.1799, 0.7817], ["Al", 0.6249, 0.9965, 0.9455], ["Sc", 0.5297, 0.2086, 0.7405], ["O", 0.5878, 0.0566, 0.7388], ["O", 0.9685, 0.9449, 0.9585], ["O", 0.8189, 0.2839, 0.7064], ["O", 0.7736, 0.9044, 0.8122], ["O", 0.1834, 0.6969, 0.8136], ["O", 0.1096, 0.8813, 0.8542], ["Sc", 0.5945, 0.4268, 0.6869], ["O", 0.3393, 0.6264, 0.958], ["Al", 0.5151, 0.6735, 0.9461], ["Al", 0.8302, 0.3241, 0.9433], ["O", 0.3209, 0.1402, 0.9602], ["Al", 0.183, 0.4674, 0.9423], ["Al", 0.7036, 0.8294, 0.7264], ["O", 0.7105, 0.4662, 0.8643], ["O", 0.8885, 0.6857, 0.6515], ["N", 0.1755, 0.3343, 0.6555], ["Sc", 0.084, 0.6089, 0.7736], ["Sc", 0.4806, 0.0073, 0.8818], ["O", 0.9347, 0.4739, 0.8057], ["Sc", 0.2189, 0.1446, 0.8026], ["O", 0.0253, 0.9327, 0.7998], ["O", 0.5513, 0.6494, 0.9103], ["N", 0.1644, 0.1548, 0.9067], ["Al", 0.8358, 0.4716, 0.8881], ["O", 0.7807, 0.5573, 0.9148], ["Al", 0.6681, 0.7106, 0.8099], ["O", 0.4588, 0.3752, 0.9226], ["O", 0.4715, 0.9889, 0.9614], ["O", 0.544, 0.5462, 0.9638], ["Al", 0.2277, 0.0853, 0.736], ["O", 0.5597, 0.4376, 0.7337], ["Sc", 0.4484, 0.4362, 0.7708], ["Sc", 0.0954, 0.2669, 0.8711], ["Al", 0.7251, 0.0033, 0.7906], ["O", 0.941, 0.3036, 0.8563], ["O", 0.0158, 0.4225, 0.755], ["Al", 0.4153, 0.4807, 0.8993], ["O", 0.7855, 0.7292, 0.7316], ["O", 0.6784, 0.3683, 0.6517], ["N", 0.5245, 0.7297, 0.7148], ["O", 0.6677, 0.588, 0.7828], ["O", 0.7899, 0.9528, 0.7581], ["O", 0.3556, 0.2123, 0.7611], ["O", 0.6492, 0.1142, 0.8556], ["Sc", 0.5072, 0.0718, 0.821], ["Al", 0.9455, 0.5944, 0.679], ["O", 0.8085, 0.639, 0.9639], ["Al", 0.3759, 0.4894, 0.8323], ["O", 0.791, 0.5125, 0.7035], ["O", 0.0251, 0.7774, 0.6963], ["O", 0.7798, 0.1508, 0.9592], ["O", 0.0535, 0.9484, 0.7437], ["Al", 0.9639, 0.7791, 0.7303], ["Al", 0.6511, 0.4857, 0.9437], ["O", 0.5316, 0.2241, 0.697], ["O", 0.5501, 0.9463, 0.7968], ["O", 0.5134, 0.0586, 0.6506], ["Al", 0.8878, 0.4452, 0.7283], ["Sc", 0.9619, 0.0251, 0.9185], ["N", 0.9935, 0.0055, 0.6556], ["Sc", 0.6824, 0.2115, 0.6714], ["O", 0.0035, 0.5711, 0.8762], ["Al", 0.7877, 0.3308, 0.7904], ["O", 0.615, 0.9997, 0.909], ["Al", 0.7326, 0.5547, 0.7491], ["O", 0.7872, 0.9832, 0.7039], ["Al", 0.4157, 0.901, 0.7319], ["Al", 0.1725, 0.1708, 0.6673], ["O", 0.9362, 0.6343, 0.7521], ["Al", 0.3485, 0.6159, 0.7311], ["Sc", 0.3887, 0.7549, 0.7983], ["O", 0.66, 0.8658, 0.6545], ["O", 0.3226, 0.9923, 0.9081], ["Sc", 0.8143, 0.1393, 0.7336], ["O", 0.2593, 0.5094, 0.7003], ["O", 0.7962, 0.3093, 0.9054], ["O", 0.3344, 0.0087, 0.7291], ["O", 0.4322, 0.1626, 0.8593], ["N", 0.012, 0.4501, 0.955], ["O", 0.0249, 0.2439, 0.7191], ["O", 0.8314, 0.1592, 0.6534], ["Al", 0.7966, 0.185, 0.8779], ["O", 0.8916, 0.8305, 0.9024], ["O", 0.1833, 0.8824, 0.6511], ["Sc", 0.9503, 0.913, 0.8378], ["O", 0.16, 0.8394, 0.9586], ["O", 0.6279, 0.8445, 0.9602], ["O", 0.3798, 0.8876, 0.8477], ["O", 0.3858, 0.3488, 0.8137], ["O", 0.4147, 0.8844, 0.6928], ["O", 0.7432, 0.3802, 0.7556], ["Sc", 0.7115, 0.6458, 0.8811], ["Al", 0.5002, 0.7966, 0.679], ["N", 0.3115, 0.7344, 0.7548], ["O", 0.3161, 0.1658, 0.6504], ["Sc", 0.5458, 0.3485, 0.8408], ["O", 0.2048, 0.3284, 0.96], ["N", 0.4774, 0.6384, 0.809], ["O", 0.7647, 0.7178, 0.8423], ["O", 0.1195, 0.1262, 0.8462], ["O", 0.4881, 0.4897, 0.6577], ["O", 0.296, 0.463, 0.7546], ["O", 0.3059, 0.0081, 0.8076], ["Sc", 0.0529, 0.5021, 0.8416], ["Al", 0.334, 0.4972, 0.6677], ["O", 0.9847, 0.4913, 0.6534], ["Sc", 0.0479, 0.3846, 0.6867], ["Al", 0.2213, 0.8582, 0.8306], ["Al", 0.9704, 0.0003, 0.7707], ["O", 0.6219, 0.2759, 0.8083], ["O", 0.2105, 0.4453, 0.8449], ["Sc", 0.2329, 0.0645, 0.876], ["Sc", 0.9539, 0.7608, 0.9366], ["Al", 0.2857, 0.25, 0.9363], ["O", 0.2458, 0.4485, 0.9078], ["Al", 0.0205, 0.8554, 0.6636], ["O", 0.6896, 0.3533, 0.959], ["O", 0.0334, 0.5441, 0.7055], ["O", 0.8996, 0.119, 0.8923]]}, "definitions": "The barrier for holes is the channel's valence edge less the insulator's, and that for electrons is the insulator's conduction edge less the channel's. By our own rule, the glass's valence edge passes over one filled level for every 20 anions, which in oxides usually puts it 0.2 to 0.7 eV under the highest, and with nitrogen can put it further. Its conduction edge passes over up to as many empty levels that are spread over fewer than ten atoms.", "run_times": ["r²SCAN and HSE06 on the channel's crystal (4 atoms): 11 s on 16 vCPUs (Intel Xeon).", "melt, quench and vibrations of the glass with PET-MAD, 6 runs (119 atoms): 2,508 to 2,598 s each on 4 vCPUs (AMD EPYC).", "r²SCAN relaxation of the glass in the DFT code, 6 runs (119 atoms): 114 to 399 s each on 16 vCPUs (AMD EPYC).", "levels of the glass in the DFT code, once with HSE06 and twice with dielectric-dependent PBE0, 6 runs (119 atoms): 229 to 362 s each on 16 vCPUs (AMD EPYC).", "melt and quench of the insulator on the channel with PET-MAD, 10 runs (298 atoms): 1,165 to 2,798 s each on 16 vCPUs (AMD EPYC).", "r²SCAN relaxation of the stack in the DFT code, 10 runs (388 atoms): 379 to 977 s each on 16 vCPUs (AMD EPYC, Intel Xeon)."]}